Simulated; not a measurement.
{"formula": "NbNiB2", "space_group": "Pnma", "property": "relaxed structure and formation energy", "method": {"name": "r²SCAN", "program": "dft", "known_error": "On alloys and other crystals with few anions or none in our tests, it missed measured formation enthalpies by 0.05 eV per atom and volumes by 1.5% on average."}, "notes": ["A learned potential took the relaxation's first steps, and DFT finished it. No distortion of lower symmetry was looked for, except any that an order of spins or orbitals brings, so the crystal may be unstable against one.", "The hull is built from a list of measured and predicted phases of these elements, in the same method. Most of those were relaxed by a learned potential and then loosely by DFT, which in a few left the potential's cell as it was.", "In our tests the cohesive energies of 22 transition metals missed by 0.4 eV per atom on average, and a compound carries its elements' errors in proportion.", "The states at the Fermi level are averaged over about 0.1 eV.", "A label such as B1 counts that element's sites, in the structure's order.", "The formation energy is relative to bcc Nb, ferromagnetic fcc Ni and α-rhombohedral B.", "Our list of phases has no other structure of this formula, so none was compared."], "values": {"formation_energy_eV_per_atom": -0.671, "energy_above_hull_meV_per_atom": 0, "cohesive_energy_eV_per_atom": 6.54, "band_gap_eV": 0.0, "states_at_fermi_level_per_eV_per_atom": 0.23, "unenhanced_sommerfeld_coefficient_mJ_per_K2_per_mol_of_atoms": 0.55, "density_g_per_cm3": 7.52, "volume_Å3_per_atom": 9.56, "magnetic_order": "none", "dimensions_of_bonding": 3, "is_polar": false, "nearest_neighbours_Å": {"B–B": 1.81, "Ni–B": 2.01, "Nb–B": 2.4}, "neighbours": {"Nb": "9 B at 2.40 to 2.54 Å, 5 Ni (2 at 2.70, 2 at 2.71 and 1 at 2.99 Å) and 4 Nb (2 at 3.10 and 2 at 3.13 Å)", "Ni": "5 B at 2.01 to 2.14 Å, 2 Ni at 2.44 Å and 5 Nb (2 at 2.70, 2 at 2.71 and 1 at 2.99 Å)", "B1": "2 B at 1.81 Å (119° apart), 2 Ni at 2.01 and 2.05 Å and 5 Nb (2 at 2.42, 1 at 2.47 and 2 at 2.54 Å)", "B2": "2 B at 1.81 Å (119° apart), 3 Ni (1 at 2.12 and 2 at 2.14 Å) and 4 Nb (1 at 2.40, 2 at 2.44 and 1 at 2.46 Å)"}, "lowest_mixture_of_other_formulas": [{"formula": "Nb3Ni4B7", "space_group": "Cmcm", "share_of_atoms": 0.7, "formation_energy_eV_per_atom": -0.602, "structure_is_by_analogy": true}, {"formula": "Nb3B4", "space_group": "Immm", "share_of_atoms": 0.175, "formation_energy_eV_per_atom": -0.837, "structure_is_from": "the Materials Project"}, {"formula": "NbNi2B2", "space_group": "I4/mmm", "share_of_atoms": 0.125, "formation_energy_eV_per_atom": -0.551, "structure_is_from": "Alexandria"}], "energy_above_that_mixture_meV_per_atom": -34}, "structure": {"cell": {"a": 5.997, "b": 3.125, "c": 8.159}, "sites": [["Nb", "4c", 0.1321, 0.25, 0.1326], ["Ni", "4c", 0.4997, 0.25, 0.885], ["B", "4c", 0.1724, 0.25, 0.8314], ["B", "4c", 0.2392, 0.25, 0.4233]], "relaxed_in": "r²SCAN", "before_relaxation": {"source": "a calculated one from the Materials Project", "space_group": "Pnma", "cell": {"a": 6.049, "b": 3.129, "c": 8.21}, "sites": [["Nb", "4c", 0.1322, 0.25, 0.1327], ["Ni", "4c", 0.499, 0.25, 0.8849], ["B", "4c", 0.1709, 0.25, 0.833], ["B", "4c", 0.2412, 0.25, 0.4231]]}}, "notes_on_the_results": {"notes": ["The relaxed crystal is itself among the listed phases, one from the Materials Project, and the Materials Project or the COD lists a sample in its space group.", "No lower state came from starting with parallel or opposed spins.", "Its electrons could fill whole bands, but these overlap the next by at least 1.04 eV."]}, "run_times": {"relaxation_and_ground_state": ["r²SCAN single point, 8 runs (16 atoms): from 19 s (240 k-points, light settings) to 2.8 min (192 k-points, spin-polarised, light settings) on 4 vCPUs (AMD EPYC), summing to 12 min.", "r²SCAN single point, 4 runs: from 13 s (16 atoms, 600 k-points) to 89 s (32 atoms, 120 k-points, spin-polarised, light settings) on 16 vCPUs, summing to 3.7 min.", "r²SCAN relaxation (16 atoms, 270 k-points, 7 steps): 38 s on 16 vCPUs (AMD EPYC).", "r²SCAN single point with band energies (16 atoms, 300 k-points, bands at 260 k-points): 10 s on 16 vCPUs (AMD EPYC).", "Together these used 2.0 vCPU-hours."]}}